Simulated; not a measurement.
{"formula": "ScV2Fe9", "space_group": "R-3m", "property": "relaxed structure and formation energy", "method": {"name": "r²SCAN", "program": "dft", "known_error": "On magnetic metals in our tests, it missed measured formation enthalpies by 0.08 eV per atom and volumes by 2% on average. Its competing phases and elements may have used any of our builds. Put on one zero, their energies agreed within 0.13 meV per atom in nine of ten, but about one magnetic run in fifty ended in another state."}, "notes": ["A learned potential took the relaxation's first steps, and DFT finished it. No distortion of lower symmetry was looked for, except any that an order of spins or orbitals brings, so the crystal may be unstable against one.", "The hull is built from a list of measured and predicted phases of these elements, in the same method. Most of those were relaxed by a learned potential and then loosely by DFT, which in a few left the potential's cell as it was.", "In our tests the cohesive energies of 22 transition metals missed by 0.4 eV per atom on average, and a compound carries its elements' errors in proportion.", "The states at the Fermi level are averaged over about 0.1 eV.", "A label such as Fe1 counts that element's sites, in the structure's order.", "The formation energy is relative to hcp Sc (ferromagnetic in r²SCAN, unlike the real metal; the moments lower that metal by about 40 meV per Sc atom), bcc V and ferromagnetic bcc Fe.", "Our list of phases has no other structure of this formula, so none was compared.", "r²SCAN puts the magnetic metals Cr, Fe and Co too low in energy beside many of their compounds, so one that has been made can seem unstable, most of all where that element is among its competing phases. In our tests, the formation energies of CoSb, Co₂P, Zr₂Co, HfCo₂, FeGe, FeSi and Cr₃Si lay about 0.1 to 0.2 eV per atom above measured ones, but those of Pt's alloys with Cr or Fe (CrPt₃, FePt, FePt₃ and Fe₃Pt) lay about as far below.", "r²SCAN can give a metal moments that are too large, or that the real one lacks, and can choose the wrong order."], "values": {"formation_energy_eV_per_atom": -0.022, "energy_above_hull_meV_per_atom": 100, "cohesive_energy_eV_per_atom": 4.63, "band_gap_eV": 0.0, "states_at_fermi_level_per_eV_per_atom": 0.57, "unenhanced_sommerfeld_coefficient_mJ_per_K2_per_mol_of_atoms": 1.34, "density_g_per_cm3": 6.76, "volume_Å3_per_atom": 13.29, "magnetic_order": "ferrimagnetic", "kind_of_order_is_decided_in_this_method": true, "net_moment_μB_per_formula_unit": 15.84, "dimensions_of_bonding": 3, "is_polar": false, "nearest_neighbours_Å": {"Fe–Fe": 2.36, "V–Fe": 2.78, "Sc–Fe": 2.8}, "neighbours": {"Sc": "18 Fe (6 at 2.80 and 12 at 3.16 Å) and 2 V at 3.37 Å", "V": "12 Fe (6 at 2.78, 3 at 2.80 and 3 at 2.85 Å), 3 V at 3.00 Å and 1 Sc at 3.37 Å", "Fe1": "6 Fe at 2.36 Å and 6 V at 2.85 Å [icosahedron]", "Fe2": "9 Fe (3 at 2.44, 3 at 2.47 and 3 at 2.80 Å) and 3 Sc at 2.80 Å", "Fe3": "7 Fe at 2.36 to 2.47 Å, 3 V (2 at 2.78 and 1 at 2.80 Å) and 2 Sc at 3.16 Å [icosahedron]"}, "lowest_mixture_of_other_formulas": [{"formula": "VFe3", "space_group": "Immm", "share_of_atoms": 0.583, "formation_energy_eV_per_atom": -0.115, "structure_is_from": "our own calculations"}, {"formula": "ScFe2", "space_group": "Fd-3m", "share_of_atoms": 0.25, "formation_energy_eV_per_atom": -0.164, "structure_is_from": "the Materials Project"}, {"formula": "VFe7", "space_group": "I4/mmm", "share_of_atoms": 0.167, "formation_energy_eV_per_atom": -0.08, "structure_is_from": "our own calculations"}], "energy_above_that_mixture_meV_per_atom": 100}, "structure": {"cell": {"a": 4.854, "c": 23.448}, "sites": [["Sc", "3a", 0, 0, 0], ["V", "6c", 0, 0, 0.1437], ["Fe", "3b", 0, 0, 0.5], ["Fe", "6c", 0, 0, 0.333], ["Fe", "18h", 0.1659, 0.8341, 0.2474]], "relaxed_in": "r²SCAN", "before_relaxation": {"source": "a calculated one from the Alexandria database", "space_group": "R-3m", "cell": {"a": 4.73, "c": 23.315}, "sites": [["Sc", "3a", 0, 0, 0], ["V", "6c", 0, 0, 0.143], ["Fe", "3b", 0, 0, 0.5], ["Fe", "6c", 0, 0, 0.3336], ["Fe", "18h", 0.1639, 0.8361, 0.2462]]}}, "run_times": {"relaxation_and_ground_state": ["The learned potential PET-OMat, first guess at the structure, which DFT may not use (12 atoms): 6 s on 4 vCPUs (AMD EPYC).", "r²SCAN single point, 2 runs (12 atoms, spin-polarised): 89 s (196 k-points, light settings) and 2.3 min (64 k-points) on 4 vCPUs (Intel Xeon).", "r²SCAN single point (12 atoms, 242 k-points, spin-polarised, light settings): 2.7 min on 16 vCPUs (Intel Xeon).", "r²SCAN relaxation, 2 runs (12 atoms, 256 k-points, spin-polarised): 12 s (9 steps) and 21 s (6 steps) on 16 vCPUs.", "r²SCAN single point, 26 runs (12 atoms, light settings): from 12 s (242 k-points) to 54 s (242 k-points, spin-polarised) on 4 vCPUs (Intel Xeon), summing to 14 min.", "r²SCAN single point, 59 runs (spin-polarised): from 8 s to 2.0 min (both of those: 12 atoms, 242 k-points, light settings) on 16 vCPUs, summing to 39 min.", "r²SCAN single point with band energies (12 atoms, 500 k-points, bands at 154 k-points, spin-polarised): 22 s on 16 vCPUs (AMD EPYC).", "Together these used 13 vCPU-hours."]}}